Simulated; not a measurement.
{"formula": "SrCa2Ag2Ge2", "space_group": "R-3m", "property": "band gap", "method": {"name": "HSE06, without phonons or spin–orbit coupling", "program": "dft", "known_error": "In our tests HSE06 closed several narrow gaps, of up to 0.3 eV, and an optical one of 0.75 eV. A zero can also be false where the real crystal has a lower symmetry."}, "values": {"band_gap_eV": 0.0}, "structure": {"cell": {"a": 4.696, "c": 27.908}, "sites": [["Sr", "3a", 0, 0, 0], ["Ca", "6c", 0, 0, 0.1279], ["Ag", "6c", 0, 0, 0.4091], ["Ge", "6c", 0, 0, 0.2503]], "relaxed_in": "r²SCAN", "starting_structure": "a calculated one from the Alexandria database"}, "ground_state": {"method": "r²SCAN", "program": "dft", "energy_above_hull_meV_per_atom": 33, "band_gap_eV": 0.0, "magnetic_order": "none"}, "notes_on_the_results": {"notes": ["The valence and conduction bands overlap, by at least 0.13 eV."]}, "run_times": {"this_property": ["HSE06 single point with band energies (7 atoms, 100 k-points, bands at 2 k-points): 26 s on 16 vCPUs (AMD EPYC)."]}}